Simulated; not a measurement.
{"formula": "Pb4GeTe5", "space_group": "I4", "property": "spin–orbit splittings at the band edges", "method": {"name": "r²SCAN with spin–orbit coupling", "program": "dft", "known_error": "In our tests on 11 semiconductors with no atom heavier than tellurium, r²SCAN's split-off energies were typically 5% under the measured ones (in Carrier and Wei, arXiv:cond-mat/0403409), while its gaps are usually too narrow, and its spin splittings have had only one test against measurement (Sakano et al., arXiv:1205.3005)."}, "notes": ["The bands, and so the gap, were made self-consistent with spin–orbit coupling, with no atom moved.", "Coordinates of k are in the reciprocal axes of the conventional cell.", "The remaining notes are on the crystal's structure and ground state.", "The ground state's two gaps alone don't show whether spin–orbit coupling has inverted the bands.", "Without spin–orbit coupling, the gap in r²SCAN+rVV10 of a compound of Pb, Bi or Po can be far wider than the real one, as it is in PbTe and Bi₂Te₃.", "With spin–orbit coupling a gap in r²SCAN+rVV10 is usually too narrow, unless the bands are inverted, so it needn't be nearer the real one than the gap without."], "caution": "Some of these results are doubtful; see the notes after them.", "values": {"r²SCAN_gap_without_the_coupling_eV": 1.08, "r²SCAN_gap_with_the_coupling_eV": 0.3, "valence_top_at": "near k = (0.03, 0.51, 0.45)", "conduction_bottom_at": "near k = (0.49, 0.01, 0.47)", "valence_spin_splitting_meV": 140, "valence_spin_splitting_coefficient_α_eV_Å": 3.3, "conduction_spin_splitting_meV": 150, "conduction_spin_splitting_coefficient_α_eV_Å": 3.5}, "structure": {"cell": {"a": 10.099, "c": 6.457}, "sites": [["Pb", "8c", 0.0949, 0.3028, 0], ["Ge", "2a", 0, 0, 0.4697], ["Te", "2a", 0, 0, 0.0404], ["Te", "8c", 0.0977, 0.2852, 0.5131]], "relaxed_in": "r²SCAN+rVV10", "starting_structure": "a calculated one from the Alexandria database"}, "ground_state": {"method": "r²SCAN+rVV10", "program": "dft", "energy_above_hull_meV_per_atom": 26, "magnetic_order": "none"}, "notes_on_the_results": {"notes": ["In so narrow a gap the coupling may have inverted the bands, which this calculation doesn't check.", "Without the coupling, the conduction edge at the zone-boundary point k = (0.5, 0, 0.5) has three levels within 396 meV. With it, the second pair of levels there lies 905 meV higher than the first, and the third 1.06 eV higher. The closest fit to one threefold level has a split-off energy of 935 meV. That doesn't count as a value, since levels so far apart may be unrelated, and fit by chance.", "Without the coupling, the valence edge isn't a threefold level that lies clear of the other bands, so it gets no split-off energy.", "Spins at the valence edge: the band's two branches lie 136 meV apart. The edge lies 0.054 Å⁻¹ from the zone-boundary point k = (0.5, 0, 0.5), where time reversal makes them meet, and 52 meV higher than the band there. Near that point they part by 2αk, with a linear coefficient α of 3.33 eV Å roughly along [2 1 0], 2.48 roughly along [1 −1 3], and next to nothing at right angles to both. The edge's offset is partly in a direction with less splitting, and parts the levels only as 0.026 Å⁻¹ would at the largest α. The spins circle round the point at right angles to k, in Rashba's pattern. Their component along any one axis makes up at most 67% of their squared length, with each direction of k weighted by its splitting squared. The points that are equivalent to it, or nearly, have other axes, and over them all the share is 59%. Rashba's pattern makes up 96% of the spins' squared length, with the same weights.", "Spins at the conduction edge: the band's two branches lie 155 meV apart. The edge lies 0.026 Å⁻¹ from the zone-boundary point k = (0.5, 0, 0.5), where time reversal makes them meet, and 56 meV lower than the band there. Near that point they part by 2αk, with a linear coefficient α of 3.52 eV Å roughly along [0 1 −2], 3.36 roughly along [3 1 1], and next to nothing at right angles to both. The spins circle round the point at right angles to k, in Rashba's pattern. Their component along any one axis makes up at most 53% of their squared length, with each direction of k weighted by its splitting squared. The points that are equivalent to it, or nearly, have other axes, and over them all the share is 42%. Rashba's pattern makes up 99% of the spins' squared length, with the same weights."]}, "run_times": {"this_property": ["r²SCAN single point, 2 runs (10 atoms): 11 s (32 k-points) and 28 s (160 k-points) on 4 vCPUs (Intel Xeon).", "r²SCAN single point with band energies, 3 runs (10 atoms, 32 k-points): from 15 s (bands at 10 k-points) to 34 s (bands at 43 k-points) on 4 vCPUs (Intel Xeon), summing to 78 s.", "r²SCAN+SOC single point with band energies (10 atoms, 32 k-points, with a search for the band edges over many further k-points): 53 s on 16 vCPUs (Intel Xeon).", "Together these used 22 vCPU-minutes."]}}